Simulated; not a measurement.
{"formula": "FrCmO2", "space_group": "P6_3/mmc", "property": "relaxed structure and formation energy", "method": {"name": "r²SCAN", "program": "dft", "known_error": "On compounds of Pa to Cm in our tests, with or without rVV10, it missed over 50 measured formation enthalpies by 0.07 to 0.08 eV per atom and 147 volumes by 2.2% on average."}, "notes": ["DFT took every step of the relaxation. No distortion of lower symmetry was looked for, except any that an order of spins or orbitals brings, so the crystal may be unstable against one.", "The values with spin–orbit coupling rest on a further run, with no atom moved and the spins started along c. All the others leave it out. With Pa to Cm we haven't tested the coupling's effect on the formation energy against measurement, and it can differ much between functionals and between programs.", "The hull is built from a list of measured and predicted phases of these elements, in the same method. Most of those were relaxed by a learned potential and then loosely by DFT, which in a few left the potential's cell as it was.", "The density takes Cm's mass number as 247.", "Nearly all the compounds of Cm and Fr from which the hull is built are copies of like elements' compounds, so a missing competing phase is likelier than usual.", "Francium and curium have no stable isotopes, so this crystal is radioactive.", "A non-collinear magnetic order, of which none was calculated, may be lower.", "Its gap is called direct or indirect in the zone of the magnetic cell, which is twice as large as the crystal's primitive cell and folds its bands.", "The gap in r²SCAN is typically 20 to 30% too narrow, by our tests.", "With spin–orbit coupling a gap in r²SCAN is usually too narrow, so it needn't be nearer the real one than the gap without.", "r²SCAN can choose the wrong magnetic order, or give one to a crystal that really has none."], "caution": "Some of these results are doubtful; see the notes after them.", "values": {"formation_energy_eV_per_atom": -2.594, "energy_above_hull_meV_per_atom": 0, "band_gap_eV": 2.24, "gap_is_direct": false, "least_direct_gap_eV": 2.27, "density_g_per_cm3": 10.15, "volume_Å3_per_atom": 20.54, "magnetic_order": "antiferromagnetic", "kind_of_order_is_decided_in_this_method": true, "net_moment_μB_per_formula_unit": 0.0, "formation_energy_with_spin_orbit_eV_per_atom": -2.583, "band_gap_with_spin_orbit_eV": 1.8, "dimensions_of_bonding": 3, "is_polar": false, "nearest_neighbours_Å": {"Cm–O": 2.42, "Fr–O": 3.17}, "neighbours": {"Fr": "6 O at 3.17 Å [distorted FrO₆ trigonal prism]", "Cm": "6 O at 2.42 Å [CmO₆ octahedron, angles 81 to 99°]", "O": "3 Cm at 2.42 Å and 3 Fr at 3.17 Å"}, "shortest_distances_of_other_pairs_Å": {"Fr–Fr": 3.68, "Cm–Cm": 3.68}, "lowest_mixture_of_other_formulas": [{"formula": "Cm2O3", "space_group": "Ia-3", "share_of_atoms": 0.5, "formation_energy_eV_per_atom": -3.499, "structure_is_by_analogy": true}, {"formula": "Fr5CmO4", "space_group": "P2_1/c", "share_of_atoms": 0.5, "formation_energy_eV_per_atom": -1.673, "structure_is_by_analogy": true}], "energy_above_that_mixture_meV_per_atom": -8}, "structure": {"cell": {"a": 3.682, "c": 13.994}, "sites": [["Fr", "2c", "1/3", "2/3", 0.25], ["Cm", "2a", 0, 0, 0], ["O", "4f", "1/3", "2/3", 0.5823]], "relaxed_in": "r²SCAN", "before_relaxation": {"source": "a guess, made by putting other elements into another crystal's structure, with its cell estimated from like compounds, by learned potentials and a fit to DFT's volumes", "space_group": "P6_3/mmc", "cell": {"a": 3.716, "c": 13.847}, "sites": [["Fr", "2c", "1/3", "2/3", 0.25], ["Cm", "2a", 0, 0, 0], ["O", "4f", "1/3", "2/3", 0.584]]}}, "notes_on_the_results": {"notes": ["Through its 6 O, Cm shares edges with 6 Cm. That count leaves out Fr.", "The formation energy is relative to bcc Fr (a calculated form, as the solid has never been made), antiferromagnetic distorted double hcp Cm and O₂ molecules.", "Another structure of this formula, one built by analogy with a form of RbSmO₂, in space group R-3m, lies 3 meV per atom above the crystal, which counts as a tie, and has nearly the same volume.", "The relaxed crystal is itself among the listed phases, one built by analogy with a form of CsSmO₂."]}, "run_times": {"relaxation_and_ground_state": ["r²SCAN single point, 10 runs (spin-polarised): from 16 s (8 atoms, 54 k-points, light settings) to 59 s (16 atoms, 36 k-points, light settings) on 4 vCPUs (Intel Xeon), summing to 5.4 min.", "r²SCAN single point, 3 runs (spin-polarised): from 21 s (16 atoms, 150 k-points) to 34 s (32 atoms, 24 k-points, light settings) on 16 vCPUs (Intel Xeon), summing to 83 s.", "r²SCAN relaxation (8 atoms, 72 k-points, spin-polarised, 6 steps): 81 s on 4 vCPUs (Intel Xeon).", "r²SCAN relaxation (16 atoms, 150 k-points, spin-polarised, 6 steps): 2.0 min on 16 vCPUs (Intel Xeon).", "r²SCAN single point with band energies, 3 runs (16 atoms, 150 k-points, spin-polarised): from 25 s (bands at 7 k-points) to 49 s (bands at 56 k-points) on 16 vCPUs (Intel Xeon), summing to 1.8 min.", "r²SCAN single point with band energies (16 atoms, 24 k-points, bands at 11 k-points, spin-polarised): 50 s on 4 vCPUs (Intel Xeon).", "r²SCAN+SOC single point with band energies, 2 runs (16 atoms, 24 k-points): 5.3 min (bands at 11 k-points) and 16 min (with a search for the band edges over many further k-points) on 16 vCPUs (Intel Xeon).", "Together these used 7.6 vCPU-hours."]}}